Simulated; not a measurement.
{"formula": "RbTlAu2S2", "space_group": "Amm2", "property": "band gap", "method": {"name": "HSE06, without phonons or spin–orbit coupling, but for the values that name the coupling", "program": "dft", "known_error": "In our tests on 56 compounds of Tl, Pb or Bi, HSE06 without spin–orbit coupling missed the measured gap by 0.5 eV on average, and was usually too wide."}, "notes": ["The change that spin–orbit coupling makes to the gap is from HSE06 made self-consistent with it.", "In our tests on 16 gaps under 4 eV, HSE06 with the coupling was 0.2 eV narrower than measured on average, and it can be 1 eV narrower in an ionic crystal.", "Coordinates of k are in the reciprocal axes of the conventional cell."], "values": {"band_gap_eV": 1.89, "gap_type": "direct", "valence_top_at": "zone-boundary point k = (0, 0.5, 0.5)", "conduction_bottom_at": "zone-boundary point k = (0, 0.5, 0.5)", "least_direct_gap_eV": 1.89, "band_gap_with_spin_orbit_eV": 1.68, "gap_type_with_spin_orbit": "indirect, but nearly direct", "least_direct_gap_with_spin_orbit_eV": 1.7}, "structure": {"cell": {"a": 6.385, "b": 6.419, "c": 8.065}, "sites": [["Rb", "2a", 0, 0, 0], ["Tl", "2b", 0.5, 0, 0.2778], ["Au", "4c", 0.2533, 0, 0.6129], ["S", "2a", 0, 0, 0.4067], ["S", "2b", 0.5, 0, 0.825]], "relaxed_in": "r²SCAN+rVV10", "starting_structure": "a calculated one from the Open Quantum Materials Database"}, "ground_state": {"method": "r²SCAN+rVV10", "program": "dft", "energy_above_hull_meV_per_atom": 19, "band_gap_eV": 1.41, "band_gap_with_spin_orbit_eV": 1.19, "magnetic_order": "none"}, "run_times": {"this_property": ["HSE06 single point with band energies, 2 runs (6 atoms, bands at 1 k-point): 6 s (36 k-points) and 19 s (108 k-points) on 16 vCPUs.", "HSE06+SOC single point with band energies (6 atoms, 36 k-points, bands at 1 k-point): 29 s on 16 vCPUs (AMD EPYC).", "Together these used 14 vCPU-minutes."]}}